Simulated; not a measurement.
{"stack_from_the_bottom_up": "Al3Sc(111) | 7 atomic planes of N-terminated rock-salt TaN(111) | Al3Sc(111)", "subject": "The electrical resistance and the adhesion of a thin crystalline layer between two conductors, as at the floor of a via in a chip's wiring.", "series": ["Conductors on both sides of 7 atomic planes of N-terminated rock-salt TaN(111) (what changes is the conductor, and with it the match of the lattices)", "Liners between two crystals of Al3Sc(111) (what changes is the liner, which is one sheet, a film of about 1 nm, or a few such films)"], "method": {"structure": "Plane-wave PAW r²SCAN in our DFT code, at 0 K, with a smooth cutoff centred on 510 eV and no spin–orbit coupling. The slab has 243 atoms and 113 Å², with vacuum beyond it and a dipole correction. Its crystals share one plane lattice, at which each bulk was relaxed along the normal. Each lead's outer planes keep that bulk's spacing, and the upper ones move as one block. The rest was relaxed with 8 k-points in the plane and 0.2 eV of Gaussian smearing, without spin.", "search": "The search had two stages. In the first, the learned potentials PET-MAD-XS and PET-MAD tried 855 relaxations and short anneals. Those varied each crystal's translation and twin, and the number of each lead's atoms at its face (by whole formula units), which come from or go to its bulk. They kept only unmixed forms whose crystals stayed near their sites beneath their outermost atoms, of which r²SCAN relaxed 8. But this face of TaN can rebuild, so in the second stage it relaxed 9 starts that were made by a fixed rule. Under a perfect face of the conductor, one Ta atom of the outer plane, or about a third, two thirds or all of them, were lifted 1.9 Å, through the N plane. In another start that N plane was slipped sideways. Each was done at both of the film's faces. One more Ta was lifted in the first stage's lowest form, and in the second's for as long as that gained. A face that then had several out was tried with one fewer and with none. A slip that ended low was tried with the first stage's other counts of atoms too. On the relaxations' k-points the second stage's lowest ended within 0.01 J/m² of the first's, and the lowest on finer k-points is given. Each of those starts had one translation and twin, so a lower form may well exist, and no barrier to rebuilding was calculated. The faces' cuts, their orientation and the repeat were chosen, and no deeper mixing or reaction was tried.", "resistance": "Landauer transmission at zero bias between two semi-infinite perfect crystals, from plane-wave PAW DFT in our DFT code, in r²SCAN, PBEsol and LAK (the meta-GGA of Lebeda, Aschebrock and Kümmel), all on one structure. The junction's potential comes from a slab of 371 atoms, with about 15 Å or more of each crystal, k-points that span 38 Å or more, a Gaussian smearing of 0.1 eV and no search for lower electronic states. Each crystal's potential comes from a bulk run of its own. The plane waves fade out smoothly around 510 eV in r²SCAN, 480 eV in PBEsol and 570 eV in LAK. The conductance per area, G, is averaged over the electrons' energies at 300 K, with the atoms at rest, and is summed over 52 inequivalent k-points in r²SCAN, on a fixed mesh of 10×10. With G₁ and G₂ the perfect crystals' ballistic conductances, the specific resistance is 1/G − (1/G₁ + 1/G₂)/2, a formula that takes the arriving electrons' directions to be randomised. 1 fΩ m² is 10⁻¹⁵ Ω m².", "adhesion": "The work of adhesion parts two materials. A bare lead is left with a perfect, pure face, for which any atoms come from or go to its bulk, and a film stays on its other side. Each half keeps the stack's plane lattice, and was shaken and relaxed by r²SCAN, with no search for reconstructions. The energies are single points with 16 k-points and 0.15 eV of smearing, extrapolated to none, each with a search for lower electronic states, which tries other magnetic orders in r²SCAN only. PBEsol and RPBE use r²SCAN's structures, scaled evenly to their own mean volume of the two leads."}, "checks_and_errors": {"resistance": "This method missed its lab check. On sharp joins of 27 pairs of elemental metals, the main method differed from the resistances measured in cold, mostly sputtered multilayers by a factor of 1.8 on average, with 16 too high, and several off by over threefold. A magnet counted by a quarter of the sum of its two spins' resistances. Without the 4 pairs that mix most in those samples the mean factor was 1.6. Where two pairs' measurements differ by over 75%, it ordered them rightly 83% of the time. Through a layer of h-BN it was many orders of magnitude under the one measurement, whose transferred sheet may not have been in clean contact. We found no usable measurement for a conducting liner, a residue or a compound's join. As a second code, SIESTA with TBtrans repeated 88 of our smaller junctions in PBEsol, on the same structures and by the same formula. Of those, 53 had a liner or residue, and 81 were drawn at random. It gave no result on 2 more. It hadn't finished 2 more. Our DFT code's whole resistance differed from SIESTA's by a median 1.9%, and by at most 17%.", "adhesion": "Works of adhesion missed our lab check, on 12 similar pairs, nearly all with Cu. Clean cells at 0 K differed from the measurements, most of which were made hot, by 99% of their size on average (10 too high).", "our_tests_of_these_stacks": "In 12 stacks, longer leads with refined k-points moved the resistance by under 4%, but by 9% through graphene. In eight, denser k-points moved the work by under 1%. Relaxing 4 Å more of each lead moved the work by up to 3%, and the resistance by up to 4% in six joins and by 5, 9 and 21% through three crystalline films. In 11 such stacks drawn at random, a search of twice the effort from another seed found a form over 0.01 J/m² lower once, by 0.08 J/m². The match matters more: Mo(001) | TiN(001) | Mo(001) had about three times the resistance and twice the adhesion with Mo[100] along TiN[110], atom for atom, as with their cube axes aligned, at 8:9 cells. ", "limits": "The film has no vacancies or grain boundaries, and its atoms are at rest, so it lacks a real film's own resistivity, and its resistance needn't rise with its thickness. A real liner is often amorphous, off its formula or oxidised. A small repeat has no widely spaced misfit dislocations, and fixes the crystals' orientation and strain. Against most of our conductors the main method rebuilds this face of TaN, which can raise the resistance severalfold or more, while PBEsol often prefers it whole. A real interface needn't reach its lowest form, so the values are only a rough guide to one."}, "layers_in_r²SCAN": {"lower Al3Sc": {"crystal": "L12", "surface_cells": 4, "principal_strains_in_the_plane_percent": [-1.0, -1.0], "strain_along_the_normal_percent": 0.4}, "TaN": {"crystal": "rock salt", "surface_cells": 13, "principal_strains_in_the_plane_percent": [2.1, 2.1], "height_from_its_lowest_atom_to_its_highest_A": 7.77, "mean_and_largest_distance_of_an_atom_from_its_crystal's_site_A": [0.18, 0.34], "least_angle_between_its_closest_rows_of_metal_atoms_and_those_of_the_crystal_below_deg": 14}, "upper Al3Sc": {"crystal": "L12", "surface_cells": 4, "principal_strains_in_the_plane_percent": [-1.0, -1.0], "strain_along_the_normal_percent": 0.4, "least_angle_between_its_closest_rows_of_metal_atoms_and_those_of_the_crystal_below_deg": 14, "orientation": "the lower lead's"}, "atoms_added_to_the_lower_and_the_upper_lead's_perfect_face": [-4, -4]}, "resistance": {"by_method": {"r²SCAN": {"specific_resistance_fOhm_m2": 11.0, "conductance_per_fOhm_m2": 0.07791, "perfect_crystal's_ballistic_conductance_per_fOhm_m2": 0.537, "percent_of_channels_reflected": 85.5, "change_in_the_resistance_on_every_other_k_point_percent": -2.6}, "PBEsol": {"specific_resistance_fOhm_m2": 9.21, "conductance_per_fOhm_m2": 0.09029, "perfect_crystal's_ballistic_conductance_per_fOhm_m2": 0.537, "percent_of_channels_reflected": 83.2, "change_in_the_resistance_on_every_other_k_point_percent": -3.9}, "LAK": {"specific_resistance_fOhm_m2": 11.9, "conductance_per_fOhm_m2": 0.07269, "perfect_crystal's_ballistic_conductance_per_fOhm_m2": 0.54, "percent_of_channels_reflected": 86.5, "change_in_the_resistance_on_every_other_k_point_percent": -1.7}}, "range_across_methods_as_percent_of_their_mean": 25.2, "what_it_adds_to_a_via_of_10_by_10_nm_in_r²SCAN_ohm": 110}, "adhesion": {"lower Al3Sc | TaN": {"work_of_adhesion_J_m2": {"r²SCAN": 1.63, "PBEsol": 2.01, "RPBE": 1.11}, "work_functions_of_the_parted_faces_in_r²SCAN_eV": {"lower half": 4.33, "upper half": 5.36}}, "TaN | upper Al3Sc": {"work_of_adhesion_J_m2": {"r²SCAN": 1.62, "PBEsol": 1.99, "RPBE": 1.09}, "work_functions_of_the_parted_faces_in_r²SCAN_eV": {"lower half": 5.2, "upper half": 4.33}}}, "other_low_forms": [{"r²SCAN_energy_over_the_given_form_J_m2": 0.007, "r²SCAN_specific_resistance_fOhm_m2": 11.2}], "with_copper_for_comparison": {"Cu(111) | 7 atomic planes of N-terminated rock-salt TaN(111) | Cu(111)": {"specific_resistance_fOhm_m2": {"r²SCAN": 22.6, "PBEsol": 15.2, "LAK": 30.4}, "least_work_of_adhesion_J_m2": {"r²SCAN": 1.38, "PBEsol": 1.23, "RPBE": 0.7}, "notes": ["Its TaN's face is rebuilt, and its lowest whole form has 5.77 fΩ m² in r²SCAN.", "In r²SCAN a form that is only 0.026 J/m² higher has 0.23 times this resistance, so the value hangs on which of them forms.", "In r²SCAN its transmission changes by a factor of 1.6 within 0.1 eV of the Fermi level, so its resistance may be sensitive to the smearing and the functional."]}}, "bonds_and_charges_in_r²SCAN": {"lower Al3Sc | TaN": {"spacing_of_the_two_first_layers_A": 1.5, "their_ranges_of_heights_A": [0.45, 0.43], "pairs_of_the_two_materials": {"Al-N": {"shortest_A": 1.83, "within_2.3_A": {"per_nm2": 11.5, "mean_A": 1.96}}, "Al-Ta": {"shortest_A": 2.9, "within_3.19_A": {"per_nm2": 4.4, "mean_A": 2.95}}, "Sc-N": {"shortest_A": 2.13, "within_2.59_A": {"per_nm2": 7.9, "mean_A": 2.23}}, "Sc-Ta": {"shortest_A": 2.98, "within_3.48_A": {"per_nm2": 7.9, "mean_A": 3.06}}}, "atoms_at_the_interface": {"lower Al3Sc": {"Sc": {"atoms": 3, "mean_bader_charge_e": 1.61}, "Al": {"atoms": 9, "mean_bader_charge_e": 0.6}}, "TaN": {"N": {"atoms": 13, "mean_bader_charge_e": -1.95}}}}, "TaN | upper Al3Sc": {"spacing_of_the_two_first_layers_A": 1.53, "their_ranges_of_heights_A": [0.36, 0.45], "pairs_of_the_two_materials": {"N-Al": {"shortest_A": 1.84, "within_2.3_A": {"per_nm2": 10.6, "mean_A": 1.94}}, "N-Sc": {"shortest_A": 2.13, "within_2.59_A": {"per_nm2": 7.9, "mean_A": 2.21}}, "Ta-Al": {"shortest_A": 2.89, "within_3.19_A": {"per_nm2": 4.4, "mean_A": 2.97}}, "Ta-Sc": {"shortest_A": 3.0, "within_3.48_A": {"per_nm2": 7.9, "mean_A": 3.06}}}, "atoms_at_the_interface": {"TaN": {"N": {"atoms": 13, "mean_bader_charge_e": -1.94}}, "upper Al3Sc": {"Sc": {"atoms": 3, "mean_bader_charge_e": 1.62}, "Al": {"atoms": 9, "mean_bader_charge_e": 0.56}}}}, "the leads' deeper relaxed planes": {"lower Al3Sc": {"Sc": {"atoms": 8, "mean_bader_charge_e": 1.27}, "Al": {"atoms": 24, "mean_bader_charge_e": -0.4}}, "upper Al3Sc": {"Sc": {"atoms": 8, "mean_bader_charge_e": 1.26}, "Al": {"atoms": 24, "mean_bader_charge_e": -0.39}}}, "net_bader_charge_e_per_nm2": {"lower Al3Sc": 9.8, "TaN": -19.4, "upper Al3Sc": 9.6}}, "structure": {"about": "The relaxed slab. Its first 32 atoms and its next 32 are perfect crystal, which the lower and the upper lead continue.", "cell_A": [[11.4422, 0.0, 0.0], [-5.7211, 9.9092, 0.0], [0.0, 0.0, 43.0]], "atoms_A": [["Al", 2.973, 7.356, 8.868], ["Al", 5.834, 2.401, 8.868], ["Al", -2.748, 7.356, 8.868], ["Al", 0.113, 2.401, 8.868], ["Al", 7.264, 4.878, 8.868], ["Al", 4.403, 9.833, 8.868], ["Al", 1.543, 4.878, 8.868], ["Al", -1.318, 9.833, 8.868], ["Al", 5.834, 7.356, 8.868], ["Al", 8.694, 2.401, 8.868], ["Al", 0.113, 7.356, 8.868], ["Al", 2.973, 2.401, 8.868], ["Sc", 4.403, 4.878, 8.868], ["Sc", 1.543, 9.833, 8.868], ["Sc", -1.318, 4.878, 8.868], ["Sc", -4.178, 9.833, 8.868], ["Al", 0.113, 9.007, 6.5], ["Al", 2.973, 4.053, 6.5], ["Al", 5.834, 9.007, 6.5], ["Al", 8.694, 4.053, 6.5], ["Al", 4.403, 6.53, 6.5], ["Al", 7.264, 1.575, 6.5], ["Al", -1.318, 6.53, 6.5], ["Al", 1.543, 1.575, 6.5], ["Al", 2.973, 9.007, 6.5], ["Al", 5.834, 4.053, 6.5], ["Al", -2.748, 9.007, 6.5], ["Al", 0.113, 4.053, 6.5], ["Sc", 1.543, 6.53, 6.5], ["Sc", 4.403, 1.575, 6.5], ["Sc", 7.264, 6.53, 6.5], ["Sc", 10.124, 1.575, 6.5], ["Sc", 1.95, 8.883, 33.515], ["Sc", 4.811, 3.928, 33.515], ["Sc", -3.771, 8.883, 33.515], ["Sc", -0.911, 3.928, 33.515], ["Al", 9.101, 1.451, 33.515], ["Al", 6.241, 6.406, 33.515], ["Al", 3.38, 1.451, 33.515], ["Al", 0.52, 6.406, 33.515], ["Al", 4.811, 8.883, 33.515], ["Al", 7.671, 3.928, 33.515], ["Al", -0.911, 8.883, 33.515], ["Al", 1.95, 3.928, 33.515], ["Al", 6.241, 1.451, 33.515], ["Al", 3.38, 6.406, 33.515], ["Al", 0.52, 1.451, 33.515], ["Al", -2.341, 6.406, 33.515], ["Sc", 4.811, 7.231, 35.883], ["Sc", 7.671, 2.277, 35.883], ["Sc", -0.911, 7.231, 35.883], ["Sc", 1.95, 2.277, 35.883], ["Al", -5.201, 9.709, 35.883], ["Al", -2.341, 4.754, 35.883], ["Al", 0.52, 9.709, 35.883], ["Al", 3.38, 4.754, 35.883], ["Al", -3.771, 7.231, 35.883], ["Al", -0.911, 2.277, 35.883], ["Al", 1.95, 7.231, 35.883], ["Al", 4.811, 2.277, 35.883], ["Al", 3.38, 9.709, 35.883], ["Al", 6.241, 4.754, 35.883], ["Al", -2.341, 9.709, 35.883], ["Al", 0.52, 4.754, 35.883], ["N", 1.803, 1.788, 17.282], ["N", -1.152, 2.56, 17.595], ["N", 7.239, 3.074, 17.386], ["N", 3.99, 3.745, 17.502], ["N", 0.949, 4.706, 17.661], ["N", -2.223, 5.504, 17.454], ["N", 6.108, 6.165, 17.648], ["N", 3.16, 6.928, 17.699], ["N", 0.14, 7.73, 17.716], ["N", -3.085, 8.315, 17.518], ["N", 5.342, 9.278, 17.491], ["N", 8.202, 0.136, 17.404], ["N", 5.089, 0.745, 17.561], ["Ta", 3.037, 0.33, 18.627], ["Ta", 0.313, 1.142, 18.716], ["Ta", 8.526, 1.816, 18.765], ["Ta", 5.543, 2.646, 18.639], ["Ta", 2.269, 3.398, 18.824], ["Ta", -0.878, 4.364, 18.728], ["Ta", 7.404, 4.785, 18.665], ["Ta", 4.421, 5.415, 18.56], ["Ta", 1.378, 6.417, 18.706], ["Ta", -1.66, 7.072, 18.805], ["Ta", 6.63, 8.117, 18.632], ["Ta", 3.546, 8.79, 18.804], ["Ta", 0.759, 9.515, 18.684], ["N", 3.772, 1.959, 19.891], ["N", 0.387, 2.96, 19.998], ["N", 8.931, 3.7, 19.979], ["N", 5.64, 4.448, 19.998], ["N", 2.766, 5.319, 19.959], ["N", -0.181, 5.912, 20.095], ["N", -3.642, 6.64, 19.859], ["N", 4.944, 7.398, 19.936], ["N", 1.841, 8.164, 20.069], ["N", -1.281, 8.997, 19.933], ["N", -4.313, 9.564, 20.04], ["N", 9.968, 0.787, 19.89], ["N", 6.661, 1.257, 20.004], ["Ta", 4.917, 0.778, 21.399], ["Ta", 1.828, 1.529, 20.962], ["Ta", -1.229, 2.363, 21.424], ["Ta", 7.088, 3.144, 20.988], ["Ta", 3.827, 3.784, 21.068], ["Ta", 1.169, 4.57, 21.222], ["Ta", -2.081, 5.596, 21.091], ["Ta", 6.217, 6.188, 21.288], ["Ta", 3.278, 7.065, 21.33], ["Ta", -0.002, 7.753, 21.156], ["Ta", -2.978, 8.23, 21.267], ["Ta", 5.176, 9.248, 21.147], ["Ta", 8.209, 0.115, 21.144], ["N", 5.362, 2.692, 22.364], ["N", 2.273, 3.101, 22.426], ["N", -0.837, 4.241, 22.376], ["N", 7.628, 4.844, 22.416], ["N", 4.422, 5.536, 22.318], ["N", 1.404, 6.452, 22.421], ["N", -1.471, 7.172, 22.56], ["N", 6.595, 8.001, 22.321], ["N", 3.663, 8.896, 22.578], ["N", 0.715, 9.431, 22.364], ["N", 3.073, 0.203, 22.394], ["N", 0.199, 0.998, 22.426], ["N", 8.273, 1.905, 22.423], ["Ta", 6.548, 1.254, 23.7], ["Ta", 3.618, 2.033, 23.621], ["Ta", 0.521, 2.912, 23.59], ["Ta", 9.012, 3.509, 23.808], ["Ta", 5.736, 4.444, 23.631], ["Ta", 2.757, 5.032, 23.576], ["Ta", -0.253, 5.744, 23.753], ["Ta", -3.404, 6.749, 23.568], ["Ta", 4.937, 7.365, 23.566], ["Ta", 1.964, 8.199, 23.679], ["Ta", -1.085, 9.05, 23.692], ["Ta", -4.254, 9.491, 23.711], ["Ta", 9.785, 0.801, 23.738], ["N", 7.02, 3.168, 24.767], ["N", 3.932, 3.799, 24.884], ["N", 1.087, 4.602, 24.926], ["N", -1.984, 5.509, 24.852], ["N", 6.267, 6.13, 24.697], ["N", 3.184, 6.869, 24.706], ["N", 0.234, 7.676, 24.717], ["N", -2.864, 8.338, 24.928], ["N", 5.404, 9.186, 24.735], ["N", 8.018, 0.11, 24.802], ["N", 4.891, 0.838, 24.994], ["N", 1.844, 1.397, 24.769], ["N", -0.935, 2.271, 25.052], ["Sc", -0.743, 4.125, 26.227], ["Sc", 3.201, 0.186, 26.118], ["Sc", 5.307, 2.654, 26.096], ["Al", 0.311, 7.631, 26.551], ["Al", 6.248, 6.23, 26.546], ["Al", 7.904, 0.745, 26.54], ["Al", 2.361, 3.871, 26.23], ["Al", 7.857, 3.631, 26.456], ["Al", 5.076, 8.855, 26.524], ["Al", -2.327, 6.846, 26.269], ["Al", 0.552, 1.588, 26.229], ["Al", 3.301, 6.684, 26.547], ["Sc", 1.921, 2.351, 28.661], ["Sc", -0.986, 7.234, 28.816], ["Sc", 7.645, 2.213, 28.813], ["Sc", 4.842, 7.239, 28.789], ["Al", 3.374, 4.791, 28.585], ["Al", 0.417, 9.715, 28.563], ["Al", -2.341, 4.745, 28.675], ["Al", -5.135, 9.782, 28.624], ["Al", 4.753, 2.235, 28.856], ["Al", 1.916, 7.281, 28.737], ["Al", -0.922, 2.314, 28.723], ["Al", -3.781, 7.276, 28.593], ["Al", 0.494, 4.804, 28.795], ["Al", -2.391, 9.714, 28.941], ["Al", 6.189, 4.63, 28.627], ["Al", 3.424, 9.697, 28.691], ["Sc", 4.836, 0.609, 31.172], ["Sc", 1.96, 5.589, 31.092], ["Sc", 10.544, 0.627, 31.079], ["Sc", 7.659, 5.575, 31.029], ["Al", 6.236, 3.091, 31.161], ["Al", 3.396, 8.06, 31.142], ["Al", 0.515, 3.118, 31.106], ["Al", -2.353, 8.056, 31.179], ["Al", 7.684, 0.597, 31.145], ["Al", 4.811, 5.561, 31.125], ["Al", 1.95, 0.651, 31.154], ["Al", -0.915, 5.563, 31.152], ["Al", 3.38, 3.111, 31.123], ["Al", 0.531, 8.06, 31.141], ["Al", 9.123, 3.109, 31.124], ["Al", 6.262, 8.068, 31.131], ["Sc", -4.294, 9.698, 16.095], ["Sc", 8.924, 3.753, 16.268], ["Sc", 6.786, 1.308, 16.256], ["Al", 6.04, 6.274, 15.821], ["Al", 0.125, 7.556, 15.848], ["Al", 3.252, 2.615, 16.12], ["Al", 9.782, 0.034, 16.159], ["Al", 4.322, 0.046, 15.925], ["Al", 1.265, 4.906, 15.825], ["Al", -2.728, 6.989, 16.093], ["Al", 0.105, 2.359, 16.094], ["Al", 3.063, 7.104, 15.85], ["Sc", 10.145, 1.515, 13.702], ["Sc", 7.339, 6.513, 13.557], ["Sc", 4.383, 1.612, 13.616], ["Sc", 1.525, 6.534, 13.588], ["Al", 2.976, 8.994, 13.802], ["Al", 5.897, 4.027, 13.815], ["Al", -2.762, 9.002, 13.679], ["Al", 0.033, 4.007, 13.717], ["Al", 7.29, 1.638, 13.508], ["Al", 4.435, 6.468, 13.652], ["Al", 1.533, 1.544, 13.65], ["Al", -1.302, 6.476, 13.778], ["Al", 5.85, 8.95, 13.605], ["Al", 8.722, 4.037, 13.437], ["Al", 0.179, 9.133, 13.735], ["Al", 2.972, 4.059, 13.783], ["Sc", 7.247, 3.243, 11.187], ["Sc", 4.392, 8.169, 11.301], ["Sc", 1.539, 3.228, 11.315], ["Sc", -1.304, 8.186, 11.343], ["Al", 5.83, 0.767, 11.235], ["Al", 2.962, 5.698, 11.242], ["Al", 0.116, 0.735, 11.273], ["Al", -2.728, 5.702, 11.203], ["Al", 4.395, 3.248, 11.26], ["Al", 1.545, 8.201, 11.256], ["Al", -1.316, 3.206, 11.224], ["Al", -4.176, 8.196, 11.235], ["Al", 8.693, 0.743, 11.253], ["Al", 5.825, 5.691, 11.244], ["Al", 2.956, 0.745, 11.262], ["Al", 0.096, 5.695, 11.25]]}, "run_times": ["r²SCAN relaxation of a bulk crystal, in our DFT code (4 atoms): 11 s on 16 vCPUs (AMD EPYC).", "r²SCAN relaxation of a bulk crystal, in our DFT code (2 atoms): 6 s on 8 vCPUs (AMD EPYC).", "r²SCAN relaxation of the bulk crystals on their common plane lattice, in our DFT code (4 atoms): 57 s on 16 vCPUs (AMD EPYC).", "search for the stack's forms with the learned potentials PET-MAD-XS and PET-MAD, 2 runs (243 atoms): 4,830 to 5,204 s each on 16 vCPUs (AMD EPYC, Intel Xeon).", "r²SCAN relaxation of the stack, in our DFT code, 8 runs (239 to 247 atoms): 77 to 94 s each on one H200.", "r²SCAN single point of a strained bulk crystal, in our DFT code (4 atoms): 89 s on 16 vCPUs (AMD EPYC).", "r²SCAN relaxation of the stack, in our DFT code, which ended unfinished (251 atoms): 370 s on one H100.", "r²SCAN relaxation of the stack, in our DFT code, 9 runs (243 to 251 atoms): 89 to 270 s each on one H100.", "r²SCAN single point, in our DFT code, 4 runs (80 to 243 atoms): 30 to 140 s each on one H200.", "r²SCAN relaxation of one of the parted halves, in our DFT code (80 atoms): 112 s on 16 vCPUs (Intel Xeon).", "r²SCAN single point, in our DFT code (80 atoms): 488 s on 16 vCPUs (AMD EPYC).", "PBEsol relaxation of a bulk crystal, in our DFT code (4 atoms): 15 s on 16 vCPUs (AMD EPYC).", "PBEsol single point, in our DFT code (80 atoms): 284 s on 16 vCPUs (AMD EPYC).", "RPBE relaxation of a bulk crystal, in our DFT code (4 atoms): 18 s on 16 vCPUs (AMD EPYC).", "RPBE single point, in our DFT code (80 atoms): 238 s on 16 vCPUs (AMD EPYC).", "r²SCAN relaxation of one of the parted halves, in our DFT code (167 atoms): 36 s on one H100.", "r²SCAN single point, in our DFT code (167 atoms): 101 s on one H100.", "PBEsol single point, in our DFT code (167 atoms): 1,551 s on 32 vCPUs (AMD EPYC).", "RPBE single point, in our DFT code (167 atoms): 1,099 s on 32 vCPUs (AMD EPYC).", "PBEsol single point, in our DFT code, 3 runs (80 to 243 atoms): 16 to 78 s each on one H200.", "RPBE single point, in our DFT code, 3 runs (80 to 243 atoms): 16 to 82 s each on one H200.", "PBEsol single point of a strained bulk crystal, in our DFT code (4 atoms): 38 s on 16 vCPUs (AMD EPYC).", "RPBE single point of a strained bulk crystal, in our DFT code (4 atoms): 37 s on 16 vCPUs (AMD EPYC).", "r²SCAN relaxation of one of the parted halves, in our DFT code, 2 runs (80 to 167 atoms): 10 to 44 s each on one H200.", "r²SCAN transmission in our DFT code, 2 runs (371 atoms): 176 to 185 s each on one H200.", "PBEsol transmission in our DFT code (371 atoms): 158 s on one H200.", "LAK transmission in our DFT code (371 atoms): 204 s on one H200."]}